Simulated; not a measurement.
{"formula": "La3CuO2Se3", "space_group": "Pnma", "property": "relaxed structure and formation energy", "method": {"name": "r²SCAN", "program": "dft", "known_error": "On compounds other than oxides and halides in our tests, it missed measured formation enthalpies by 0.06 eV per atom and volumes by 1.6% on average. Its competing phases and elements may have used any of our builds. Put on one zero, their energies agreed within 0.13 meV per atom in nine of ten, but about one magnetic run in fifty ended in another state."}, "notes": ["A learned potential took the relaxation's first steps, and DFT finished it. No distortion of lower symmetry was looked for, except any that an order of spins or orbitals brings, so the crystal may be unstable against one.", "The hull is built from a list of measured and predicted phases of these elements, in the same method. Most of those were relaxed by a learned potential and then loosely by DFT, which in a few left the potential's cell as it was.", "In our tests the cohesive energies of 22 transition metals missed by 0.4 eV per atom on average, and a compound carries its elements' errors in proportion.", "A label such as La1 counts that element's sites, in the structure's order.", "The formation energy is relative to double hcp La, fcc Cu, O₂ molecules and trigonal Se.", "Our list of phases has no other structure of this formula, so none was compared.", "r²SCAN binds monovalent Cu in oxides too weakly against divalent Cu and the metal, by about 0.1 eV for each Cu atom in our test against measurement. So it makes Cu₂O unstable against CuO and Cu, though the real one is stable.", "r²SCAN puts Cu's and Ag's filled d levels too high, so such a compound's gap is typically 0.6 to 1.1 eV too narrow, and can close."], "values": {"formation_energy_eV_per_atom": -2.598, "energy_above_hull_meV_per_atom": 0, "cohesive_energy_eV_per_atom": 5.81, "band_gap_eV": 1.04, "gap_is_direct": true, "least_direct_gap_eV": 1.04, "density_g_per_cm3": 6.58, "volume_Å3_per_atom": 21.0, "magnetic_order": "none", "dimensions_of_bonding": 3, "is_polar": false, "nearest_neighbours_Å": {"La–O": 2.32, "Cu–Se": 2.41}, "neighbours": {"La1": "4 O (2 at 2.40, 1 at 2.43 and 1 at 2.53 Å) and 4 Se (2 at 3.25 and 2 at 3.31 Å)", "La2": "3 O (1 at 2.32 and 2 at 2.41 Å), 5 Se (1 at 3.08, 2 at 3.32 and 2 at 3.36 Å), 2 Cu at 3.75 Å and 8 La at 3.78 to 4.06 Å [1 more Se at 4.05 Å]", "La3": "1 O at 2.38 Å, 7 Se at 3.01 to 3.32 Å, 1 Cu at 3.54 Å and 6 La at 3.95 to 4.13 Å [2 more Cu at 4.02 Å]", "Cu": "4 Se (1 at 2.41, 2 at 2.43 and 1 at 2.45 Å) [CuSe₄ tetrahedron, angles 106 to 112°]", "O1": "4 La (1 at 2.38, 2 at 2.41 and 1 at 2.53 Å)", "O2": "4 La (1 at 2.32, 2 at 2.40 and 1 at 2.43 Å)", "Se1 and Se3": "1 Cu at 2.41 to 2.45 Å and 6 La at 3.22 to 3.36 Å", "Se2": "2 Cu at 2.43 Å (112° apart) and 4 La (2 at 3.01, 1 at 3.08 and 1 at 3.32 Å)"}, "lowest_mixture_of_other_formulas": [{"formula": "La2OSe2", "space_group": "P2_1/c", "share_of_atoms": 0.556, "formation_energy_eV_per_atom": -2.876, "structure_is_from": "the Materials Project"}, {"formula": "LaCuOSe", "space_group": "P4/nmm", "share_of_atoms": 0.444, "formation_energy_eV_per_atom": -2.223, "structure_is_from": "the Materials Project"}], "energy_above_that_mixture_meV_per_atom": -12}, "structure": {"cell": {"a": 14.538, "b": 4.044, "c": 12.858}, "sites": [["La", "4c", 0.0755, 0.25, 0.0944], ["La", "4c", 0.2962, 0.25, 0.3928], ["La", "4c", 0.3599, 0.25, 0.094], ["Cu", "4c", 0.4123, 0.25, 0.8255], ["O", "4c", 0.2239, 0.25, 0.9914], ["O", "4c", 0.4282, 0.25, 0.4942], ["Se", "4c", 0.0564, 0.25, 0.7671], ["Se", "4c", 0.0872, 0.25, 0.431], ["Se", "4c", 0.2806, 0.25, 0.707]], "relaxed_in": "r²SCAN", "before_relaxation": {"source": "a guess, made by putting other elements into another crystal's structure, and relaxing or resizing it with learned potentials", "space_group": "Pnma", "cell": {"a": 14.52, "b": 4.037, "c": 12.909}, "sites": [["La", "4c", 0.0756, 0.25, 0.0942], ["La", "4c", 0.2963, 0.25, 0.3935], ["La", "4c", 0.36, 0.25, 0.094], ["Cu", "4c", 0.4101, 0.25, 0.8233], ["O", "4c", 0.2226, 0.25, 0.9917], ["O", "4c", 0.4287, 0.25, 0.4946], ["Se", "4c", 0.0569, 0.25, 0.7668], ["Se", "4c", 0.0882, 0.25, 0.4319], ["Se", "4c", 0.2797, 0.25, 0.7066]]}}, "notes_on_the_results": {"notes": ["Through its 4 O and 4 Se, La1 shares faces with 4 La, edges with 6 La and 2 Cu, and corners with 8 La. Through its 3 O and 5 Se, La2 shares faces with 4 La, edges with 7 La and 2 Cu, and corners with 5 La and 2 Cu. Through its 1 O and 7 Se, La3 shares faces with 4 La, edges with 7 La and 3 Cu, and corners with 5 La and 4 Cu. Through its 4 Se, Cu shares edges with 7 La, and corners with 6 La and 2 Cu (Cu–Se–Cu 112°).", "The relaxed crystal is itself among the listed phases, one built by analogy with a form of La₃CuO₂S₃.", "No moments survive from a start with parallel spins.", "The band gap is direct, at Γ."]}, "run_times": {"relaxation_and_ground_state": ["The learned potential PET-MAD, first guess at the structure, which DFT may not use (36 atoms): 9 s on 4 vCPUs (AMD EPYC).", "r²SCAN single point (36 atoms, 12 k-points, spin-polarised): 51 s on 4 vCPUs (Intel Xeon).", "r²SCAN single point (36 atoms, 81 k-points): 21 s on 16 vCPUs (AMD EPYC).", "r²SCAN relaxation (36 atoms, 12 k-points, 7 steps): 25 s on 16 vCPUs (AMD EPYC).", "r²SCAN single point with band energies (36 atoms, 12 k-points, bands at 45 k-points): 35 s on 16 vCPUs (AMD EPYC).", "r²SCAN single point with band energies (36 atoms, 12 k-points, bands at 4 k-points): 33 s on 4 vCPUs (AMD EPYC).", "Together these used 28 vCPU-minutes."]}}